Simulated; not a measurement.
{"formula": "Mg2NiSn2", "space_group": "I4_1/amd", "property": "optical response and colour of a metal", "method": {"name": "r²SCAN", "program": "dft", "known_error": "In our tests on 21 metals, its reflectance near 633 nm missed the measured one by 4 percentage points in the median, but by 19 to 28 in copper, TiN and AuAl₂, and in an earlier test by 38 in VN."}, "notes": ["The spectrum is that of independent particles, without local fields or spin–orbit coupling. The free electrons' damping isn't calculated, but taken as 0.1 eV. The transitions between bands are smeared by 0.1 eV, and their lifetimes, which would smooth peaks and dips, are left out.", "A reflectance is a flat surface's at normal incidence, and the colour is that of its mirror reflection in daylight. They and ε are means over polarisations. The film is free-standing and has that mean ε, and the sunlight is AM1.5G. The sphere is far smaller than the wavelength, and a value for a range is a mean over photon energy. The dip is the lowest clear local minimum from 390 to 750 nm, and its place is only rough.", "The lowest plasmon is taken as the first energy at which ε₁ rises through zero with an ε₂ under 2, or under 5 if that zero is sharp. The strongest peak of energy loss can lie far higher. Over 8 eV ε₁ often grazes zero, so the plasmon can be many eV wide, and another zero could have counted. Its energy hasn't been tested against measurement.", "The remaining notes are on the crystal's structure and ground state.", "r²SCAN puts grey tin, the reference for Sn, about 0.1 eV per atom too far below white tin, the metal (against the real difference in Mehl et al., arXiv:2010.07168). So a metal's formation energy can be about 0.1 eV too high for each Sn atom, as our fit to measured intermetallics also finds, with a wide scatter. That changes its energy above the hull only where elemental Sn is a competing phase."], "structure": {"origin_choice": 2, "cell": {"a": 4.309, "c": 22.579}, "sites": [["Mg", "8e", 0, 0.25, 0.1995], ["Ni", "4a", 0, 0.75, 0.125], ["Sn", "8e", 0, 0.25, 0.0662]], "relaxed_in": "r²SCAN", "starting_structure": "a calculated one from the Alexandria database"}, "values": {"unscreened_plasma_energy_of_free_electrons_eV": 5.68, "least_unscreened_plasma_energy_over_polarisations_eV": 4.01, "polarisation_of_plasmon_and_onset": "across c", "lowest_plasmon_eV": 13.83, "interband_onset_eV": null, "reflectance_percent": {"450 nm": 56, "550 nm": 57, "633 nm": 67, "650 nm": 69}, "permittivity_at_633_nm": {"ε1": -11, "ε2": 13}, "dip_in_reflectance": {"wavelength_nm": 400, "reflectance_percent": 53}, "interband_ε2": {"0.5 eV": 115, "0.75 eV": 70, "1 eV": 38, "1.25 eV": 27, "1.5 eV": 17, "2 eV": 13, "3 eV": 12, "5 eV": 4.5}, "plasmonic_quality_−ε1/ε2_at_633_nm": 0.83, "colour_CIELAB": {"L*": 81, "a*": 5, "b*": 4, "C*": 6}, "sunlight_absorbed_by_an_opaque_piece_percent": 28, "daylight_through_a_10_nm_film_percent": 31, "width_of_hyperbolic_range_eV": 0.0, "absorption_of_a_small_sphere_in_water_um2_per_um3": {"400 to 700 nm": 19, "700 to 1350 nm": 3.5}, "mean_interband_ε2_from_800_to_2500_nm": 49}, "ground_state": {"method": "r²SCAN", "program": "dft", "energy_above_hull_meV_per_atom": 81, "magnetic_order": "none"}, "notes_on_the_results": {"notes": ["The free electrons' plasma energy is 5.68 eV (6.4 across c and 4.0 along c). The plasmon is given for light polarised across c, where the crystal conducts best. With the transitions between bands, the lowest plasmon lies at 13.83 eV, where that polarisation's ε₁ rises through zero and ε₂, with the free electrons' part, is 0.34.", "For light polarised across c, the ε₂ of the transitions between bands is already over 1 at 0.3 eV, the lowest energy that is looked at, so no onset is given. A clear window, in which it stays under 1 just above the plasmon, is looked for only where the plasmon lies under 5 eV.", "At 633 nm, depending on the polarisation, it reflects 67% across c and 69% along c, a contrast of 3 points by the unrounded values.", "The absorption of a small sphere of it in water has no strong, clear peak between 0.5 and 5 eV, but rises to 111 μm² per μm³ by 5 eV. The sphere's plasmon needs ε₁ near −3.5 and a small ε₂.", "From 0.44 eV to 0.53 eV, ε₁ is negative for one polarisation and positive for another. But to count as hyperbolic it has to be larger in size than ε₂ in both, and no such range is 0.05 eV wide. Within that stretch it comes nearest at 0.48 eV, where ε is −160 + 138i across c and 6.0 + 155i along c."]}, "run_times": {"this_property": ["r²SCAN single point with independent-particle optics (10 atoms, 288 k-points, 140 bands, k·p interpolation between the k-points): 78 s on 4 vCPUs (AMD EPYC)."]}}